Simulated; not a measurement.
{"formula": "Cu2HgSiTe3Se", "space_group": "Cm", "property": "point defect", "of": {"defect": "F on Te's site", "site": ["Te", "2a", 0.6368, 0, 0.2091]}, "method": {"name": "DD-RSH-CAM supercell at one k-point, with the atoms held where r²SCAN+rVV10 left them after a search in PBEsol, and corrected for its size", "program": "VASP 6.6.1, with our DFT code for the band gap and the permittivities, and pydefect 0.10.1 for the correction", "known_error": "Seventeen donors' levels were 0.19 eV from measured ones on average, but the six deeper than 0.1 eV were 0.4 off and the worst 1.7."}, "notes": ["Those differ slightly, which adds to the error of any difference between the runs, and can by itself fail a check.", "Charges from +1 to −1 were calculated, in a supercell of 48 atoms whose images lie 11.1 Å apart. There, at one mean-value k-point, away from Γ, VASP relaxed 13 defect structures with PBEsol, and then, with r²SCAN+rVV10, the best at each charge that the defect held. A relaxation stops, often at its first step in the second functional, once it is predicted to gain under 4 meV more in the first or 8 meV in the second, and that gain is counted. One that runs out of steps may have up to 50 meV left. The size correction (after Kumagai and Oba) uses a static permittivity of 12.6 to 16.6 by axis, from our DFT code's perturbation theory with r²SCAN. That functional gives this crystal a direct gap of only 0.27 eV, so the permittivity is a rough one, from a coarse k-mesh that avoids the points of high symmetry. Of two sites it is on the one that is lowest at a charge of +1, by 0.14 eV in PBEsol. Its other charges were started only there, and on another site its levels may differ.", "Only the nearest neighbours are listed, so longer bonds may be left out.", "The remaining notes are on the crystal's structure and ground state.", "r²SCAN+rVV10 puts Cu's and Ag's filled d levels too high, so such a compound's gap is typically 0.6 to 1.1 eV too narrow, and can close.", "With spin–orbit coupling a gap in r²SCAN+rVV10 is usually too narrow, so it needn't be nearer the real one than the gap without."], "caution": "Some of these results are doubtful; see the notes after them.", "structure": {"cell": {"a": 8.51, "b": 8.543, "c": 7.121, "beta": 126.05}, "sites": [["Cu", "4b", 0, 0.2365, 0], ["Hg", "2a", 0.5011, 0, 0.4891], ["Si", "2a", 0.0069, 0, 0.4757], ["Te", "2a", 0.6368, 0, 0.2091], ["Te", "4b", 0.1328, 0.2275, 0.7585], ["Se", "2a", 0.0989, 0, 0.2275]], "relaxed_in": "r²SCAN+rVV10", "starting_structure": "a calculated one from the Open Quantum Materials Database"}, "values": {"host_band_gap_eV": 0.89, "stable_charges": null, "transition_levels": [{"charges": "+1/-1", "above_valence_band_eV": null, "below_conduction_band_eV": null}]}, "ground_state": {"method": "r²SCAN+rVV10", "program": "our DFT code", "energy_above_hull_meV_per_atom": 23, "magnetic_order": "none"}, "notes_on_the_results": {"notes": ["VASP then ran DD-RSH-CAM on two of the defect's structures and on the perfect cell, with the atoms held. Those are the states that were stable in r²SCAN or might become so, and the hybrid hasn't tested any other charge. The valence-band top is the perfect cell's highest level, moved by r²SCAN's step from its k-point to the true top, and the gap of 0.9 eV is DD-RSH-CAM's by our DFT code. Spin–orbit coupling is left out, and may narrow that gap by up to a few tenths of an eV. DD-RSH-CAM's share of exact exchange falls from 100% at short range to 8% at long range, which is the inverse of the crystal's electronic permittivity, and is half way between at 0.4 Å. In our tests DD-RSH-CAM gives Cu₂O its measured gap, but makes those of CuCl, CuBr and CuI 0.5 to 0.8 eV too wide.", "As the Fermi level rises through the gap, the defect's charge seems to go from +1 to −1. (+1/−1) isn't settled: at a charge of 0, not every starting structure settled in the search for a distortion that traps its electron. Whatever that state's energy, the charges +1 and −1 cross 0.70 eV above the valence-band top and 0.20 eV below the conduction-band bottom, so the donor level is at least that deep. The charge of −1 may not be stable at all, since the state at a charge of 0 may lie lower.", "Counting from the valence-band top, the study from r²SCAN+rVV10's energies, in HSE06's gap of 0.7 eV, has (+1/−1) unsettled at 0.44 eV.", "At a charge of +1, it has 1 Si at 1.62 Å, where Te had 1 Si at 2.55 Å, 2 Cu at 2.57 Å and 1 Hg at 2.83 Å (of which 2 Cu are now 3.55 to 3.75 Å away and 1 Hg is now 3.90 Å away), and lies 1.0 Å off the site. At a charge of −1, it has 1 Si at 1.62 Å and 1 Hg at 2.76 Å, where Te had 1 Si at 2.55 Å, 2 Cu at 2.57 Å and 1 Hg at 2.83 Å (of which 2 Cu are now 3.44 to 3.63 Å away), and lies 1.2 Å off the site, and one Hg atom has moved 1.6 Å towards the defect's site.", "At a charge of −1, DD-RSH-CAM leaves a force of 1.0 eV/Å, net of any in the perfect cell, on an atom, so that state might gain up to some tenths of an eV by relaxing.", "Not every starting structure settled in the search for a distortion that traps an electron at a charge of +1, so a lower state at a charge of 0 may have been missed."]}, "run_times": {"this_property": ["Our DFT code, r²SCAN DFPT permittivity and Born charges with their ground state (8 atoms, 200 k-points, further k-points of its own for the field's response): 10 s on one H100 GPU.", "Our DFT code, RPA@r²SCAN dielectric matrix at one q-point with its ground state (8 atoms, 4 k-points, 873 empty bands, 150 eV screening cutoff): 23 s on 16 vCPUs (AMD EPYC).", "Our DFT code, DD-RSH-CAM single point, 2 runs (8 atoms, 75 k-points): 1.7 to 2.0 min each on 16 vCPUs (AMD EPYC).", "Our DFT code, DD-RSH-CAM's screened stand-in single point with band energies (8 atoms, 75 k-points, bands at 2 k-points): 2.5 min on 16 vCPUs (AMD EPYC).", "Our DFT code, r²SCAN single point, 2 runs (8 atoms): 12 s (48 k-points) and 28 s (200 k-points) on 4 vCPUs (AMD EPYC).", "Our DFT code, r²SCAN single point with band energies (8 atoms, 5×5×5 k-mesh, bands at 172 k-points): 15 s on 16 vCPUs (AMD EPYC).", "Our DFT code, r²SCAN single point with band energies, 3 runs (8 atoms): from 11 s (100 k-points, bands at 4 k-points) to 20 s (5×5×5 k-mesh, bands at 5 k-points) on 4 vCPUs, summing to 51 s.", "Our DFT code, HSE06 single point with band energies, 2 runs (8 atoms, 75 k-points): 2.1 min (bands at 2 k-points) and 2.1 min (bands at 5 k-points) on 16 vCPUs (AMD EPYC).", "Our DFT code, HSE06 single point (8 atoms, 75 k-points): 81 s on 16 vCPUs (AMD EPYC).", "Our DFT code, r²SCAN DFPT permittivity and Born charges with their ground state (8 atoms, 45 k-points): 13 min on 4 vCPUs (Intel Xeon 6975P-C).", "Our DFT code, r²SCAN DFPT Γ-point phonons with their ground state (8 atoms, 45 k-points): 39 min on 4 vCPUs (AMD EPYC 9R45).", "pydefect, finite-size charge corrections, 14 runs: 2 to 3 s each on 4 vCPUs, summing to 33 s.", "Its runs, timed or not, include those on the perfect crystal, and the semilocal search for the defect's structures."]}}